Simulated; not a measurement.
{"formula": "HfFe3Si2", "space_group": "C2/m", "property": "relaxed structure and formation energy", "method": {"name": "r²SCAN", "program": "dft", "known_error": "On magnetic metals in our tests, it missed measured formation enthalpies by 0.08 eV per atom and volumes by 2% on average. Its competing phases and elements may have used any of our builds. Put on one zero, their energies agreed within 0.13 meV per atom in nine of ten, but about one magnetic run in fifty ended in another state."}, "notes": ["The values with spin–orbit coupling rest on a further run, with no atom moved and the spins started along c. All the others leave it out.", "The hull is built from a list of measured and predicted phases of these elements, in the same method. Most of those were relaxed by a learned potential and then loosely by DFT, which in a few left the potential's cell as it was.", "In our tests the cohesive energies of 22 transition metals missed by 0.4 eV per atom on average, and a compound carries its elements' errors in proportion.", "The states at the Fermi level are averaged over about 0.1 eV.", "A label such as Hf1 counts that element's sites, in the structure's order.", "The formation energy is relative to hcp Hf, ferromagnetic bcc Fe and diamond Si.", "Our list of phases has no other structure of this formula, so none was compared.", "r²SCAN puts the magnetic metals Cr, Fe and Co too low in energy beside many of their compounds, so one that has been made can seem unstable, most of all where that element is among its competing phases. In our tests, the formation energies of CoSb, Co₂P, Zr₂Co, HfCo₂, FeGe, FeSi and Cr₃Si lay about 0.1 to 0.2 eV per atom above measured ones, but those of Pt's alloys with Cr or Fe (CrPt₃, FePt, FePt₃ and Fe₃Pt) lay about as far below.", "r²SCAN can give a metal moments that are too large, or that the real one lacks, and can choose the wrong order."], "values": {"formation_energy_eV_per_atom": -0.413, "energy_above_hull_meV_per_atom": 54, "cohesive_energy_eV_per_atom": 5.36, "band_gap_eV": 0.0, "states_at_fermi_level_per_eV_per_atom": 0.38, "unenhanced_sommerfeld_coefficient_mJ_per_K2_per_mol_of_atoms": 0.89, "density_g_per_cm3": 8.25, "volume_Å3_per_atom": 13.49, "magnetic_order": "antiferromagnetic", "kind_of_order_is_decided_in_this_method": true, "net_moment_μB_per_formula_unit": 0.0, "formation_energy_with_spin_orbit_eV_per_atom": -0.412, "band_gap_with_spin_orbit_eV": 0.0, "states_at_fermi_level_with_spin_orbit_per_eV_per_atom": 0.38, "dimensions_of_bonding": 3, "is_polar": false, "nearest_neighbours_Å": {"Fe–Si": 2.23, "Fe–Fe": 2.42, "Hf–Si": 2.8}, "neighbours": {"Hf1": "6 Si (4 at 2.81 and 2 at 2.95 Å) and 6 Fe (4 at 2.91 and 2 at 3.02 Å)", "Hf2": "6 Si (2 at 2.80, 2 at 2.81 and 2 at 2.89 Å) and 11 Fe at 2.82 to 3.35 Å [1 more Si at 3.30 Å]", "Fe1": "4 Si (2 at 2.23 and 2 at 2.42 Å), 4 Fe at 2.45 Å and 4 Hf at 3.19 Å", "Fe2": "6 Fe (3 at 2.42 to 2.45 and 3 at 2.87 to 3.08 Å), 4 Si (2 at 2.43 and 2 at 2.46 Å) and 3 Hf (1 at 2.88, 1 at 3.02 and 1 at 3.08 Å)", "Fe3": "4 Si (1 at 2.25, 1 at 2.37 and 2 at 2.38 Å), 5 Fe (1 at 2.42, 2 at 2.56 and 2 at 2.65 Å) and 3 Hf (1 at 3.21 and 2 at 3.35 Å)", "Fe4": "4 Si (3 at 2.27 and 1 at 2.30 Å), 3 Fe (1 at 2.43 and 2 at 2.83 Å) and 3 Hf (2 at 2.82 and 1 at 2.97 Å)", "Fe5": "4 Si (1 at 2.35, 2 at 2.47 and 1 at 2.51 Å), 5 Fe (1 at 2.43, 2 at 2.56 and 2 at 2.87 Å) and 3 Hf (2 at 2.91 and 1 at 3.25 Å)", "Si1": "6 Fe at 2.27 to 2.47 Å and 3 Hf (2 at 2.89 and 1 at 2.95 Å)", "Si2": "7 Fe at 2.23 to 2.46 Å and 2 Hf at 2.80 Å", "Si3": "5 Fe at 2.27 to 2.51 Å and 4 Hf at 2.81 Å"}, "shortest_distances_of_other_pairs_Å": {"Si–Si": 3.03, "Hf–Hf": 3.81}, "lowest_mixture_of_other_formulas": [{"formula": "HfFe2Si2", "space_group": "Pbcm", "share_of_atoms": 0.417, "formation_energy_eV_per_atom": -0.535, "structure_is_from": "the Materials Project"}, {"formula": "Fe3Si", "space_group": "Pm-3n", "share_of_atoms": 0.333, "formation_energy_eV_per_atom": -0.217, "structure_is_from": "our own calculations"}, {"formula": "HfFeSi", "space_group": "Pnma", "share_of_atoms": 0.25, "formation_energy_eV_per_atom": -0.685, "structure_is_from": "our own calculations"}], "energy_above_that_mixture_meV_per_atom": 54}, "structure": {"cell": {"a": 15.457, "b": 3.814, "c": 8.718, "beta": 109.14}, "sites": [["Hf", "2a", 0, 0, 0], ["Hf", "4i", 0.1543, 0, 0.7288], ["Fe", "2d", 0, 0.5, 0.5], ["Fe", "4i", 0.0427, 0, 0.3637], ["Fe", "4i", 0.2049, 0, 0.4003], ["Fe", "4i", 0.3207, 0, 0.0225], ["Fe", "4i", 0.3736, 0, 0.7896], ["Si", "4i", 0.2018, 0, 0.1268], ["Si", "4i", 0.3581, 0, 0.5119], ["Si", "4i", 0.4633, 0, 0.208]], "relaxed_in": "r²SCAN", "before_relaxation": {"source": "a guess, made by putting other elements into a known structure and scaling its cell", "space_group": "C2/m", "cell": {"a": 15.058, "b": 3.691, "c": 9.052, "beta": 108.44}, "sites": [["Hf", "2a", 0, 0, 0], ["Hf", "4i", 0.1539, 0, 0.6942], ["Fe", "2d", 0, 0.5, 0.5], ["Fe", "4i", 0.0412, 0, 0.3381], ["Fe", "4i", 0.2162, 0, 0.392], ["Fe", "4i", 0.3187, 0, 0.0315], ["Fe", "4i", 0.3816, 0, 0.8058], ["Si", "4i", 0.1995, 0, 0.1333], ["Si", "4i", 0.3622, 0, 0.5472], ["Si", "4i", 0.4618, 0, 0.2165]]}}, "notes_on_the_results": {"notes": ["DFT reaches this structure both by itself and after a learned potential has taken the relaxation's first steps. No distortion of lower symmetry was looked for, except any that an order of spins or orbitals brings, so the crystal may be unstable against one.", "The Fe₃Si in the mixture lies 15 meV per atom below a measured form, which is in space group Fm-3m (COD 9015475)."]}, "run_times": {"relaxation_and_ground_state": ["The learned potential PET-OMat, first guess at the structure, which DFT may not use (18 atoms): 11 s on 4 vCPUs (AMD EPYC).", "r²SCAN single point, 4 runs (18 atoms, 36 k-points, spin-polarised): 43 to 59 s each on 4 vCPUs (Intel Xeon), summing to 3.3 min.", "r²SCAN single point, 140 runs: from 9 s (18 atoms, 225 k-points, light settings) to 6.7 min (36 atoms, 96 k-points, spin-polarised, light settings) on 16 vCPUs, summing to 2.5 h.", "r²SCAN relaxation, 12 runs (spin-polarised): from 16 s (18 atoms, 60 k-points, 5 steps) to 9.5 min (36 atoms, 96 k-points, 11 steps) on 16 vCPUs, summing to 26 min.", "r²SCAN single point with band energies (36 atoms, 225 k-points, bands at 144 k-points, spin-polarised): 5.9 min on 16 vCPUs (Intel Xeon).", "r²SCAN single point with density of states (36 atoms, 48 k-points, 384-point k-mesh for the density of states, spin-polarised): 3.3 min on 16 vCPUs (Intel Xeon).", "r²SCAN+SOC single point with density of states (36 atoms, 48 k-points, 384-point k-mesh for the density of states): 11 min on 16 vCPUs (Intel Xeon).", "Together these used 52 vCPU-hours."]}}